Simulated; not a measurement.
{"formula": "RbLiNd2Mo4O16", "space_group": "C2/c", "property": "relaxed structure and formation energy", "method": {"name": "r²SCAN", "program": "our DFT code", "known_error": "On compounds of trivalent lanthanides with 4f in the core in our tests, it missed measured volumes by 1.5% and five formation enthalpies by 0.1 eV per atom on average. Its competing phases and elements may have used any of our builds. Put on one zero, their energies agreed within 0.13 meV per atom in nine of ten, but about one magnetic run in fifty ended in another state."}, "notes": ["The hull is built from a list of measured and predicted phases of these elements, in the same method. Most of those were relaxed by a learned potential and then loosely by DFT, which in a few left the potential's cell as it was.", "A label such as Mo1 counts that element's sites, in the structure's order.", "Our list of phases has no other structure of this formula, so none was compared.", "Nd is calculated as trivalent, with its 4f electrons held in the core, so their moment and levels are left out. Its PAW file is pslibrary's, regenerated with an added f projector that was set by agreement with VASP.", "Holding 4f in the core leaves false steps in formation energy from one lanthanide to the next. In our tests against measurement, and relative to La₂O₃, the sesquioxides in plain r²SCAN are bound too weakly by 0.4 eV for each Pr, 0.25 for Nd and 0.1 for Sm, and too strongly by up to 0.1 for Tb to Er and 0.2 for Tm. Gd's and Lu's, with 4f in the valence, are 0.15 and 0.2 too weak on that scale. The steps are smaller in alloys. The energy above the hull mostly cancels these steps. A frozen 4f shell overstates the lanthanides' contraction. In our r²SCAN tests against measured cells, insulators' volumes were typically 2% too large with Pr or Nd and 1 to 2% too small with Dy to Tm, against 0.5% too large with Y, La or Lu.", "The gap in r²SCAN is usually too narrow, but the 4f levels that are left out, above all Pr's and Tb's, can really lie inside a wide gap, and make the real one narrower still."], "structure": {"cell": {"a": 5.32, "b": 13.006, "c": 19.64, "beta": 93.24}, "sites": [["Rb", "4e", 0, 0.0343, 0.25], ["Li", "4e", 0, 0.3152, 0.25], ["Nd", "8f", 0.0007, 0.1464, 0.4664], ["Mo", "8f", 0.01, 0.2527, 0.6495], ["Mo", "8f", 0.0164, 0.4379, 0.093], ["O", "8f", 0.106, 0.4075, 0.3296], ["O", "8f", 0.1313, 0.1375, 0.8297], ["O", "8f", 0.1499, 0.3343, 0.0431], ["O", "8f", 0.169, 0.239, 0.5693], ["O", "8f", 0.2228, 0.4567, 0.6024], ["O", "8f", 0.2294, 0.2871, 0.7146], ["O", "8f", 0.2455, 0.0198, 0.54], ["O", "8f", 0.2366, 0.3444, 0.8651]], "relaxed_in": "r²SCAN", "before_relaxation": {"source": "a calculated one from the Materials Project", "space_group": "C2/c", "cell": {"a": 5.378, "b": 13.215, "c": 19.988, "beta": 92.3}, "sites": [["Rb", "4e", 0, 0.0296, 0.25], ["Li", "4e", 0, 0.3116, 0.25], ["Nd", "8f", 0.0013, 0.1461, 0.466], ["Mo", "8f", 0.0059, 0.2566, 0.6483], ["Mo", "8f", 0.0067, 0.4367, 0.092], ["O", "8f", 0.1122, 0.4063, 0.3294], ["O", "8f", 0.1387, 0.1446, 0.8251], ["O", "8f", 0.1495, 0.3329, 0.0438], ["O", "8f", 0.164, 0.2394, 0.5673], ["O", "8f", 0.2195, 0.4597, 0.6005], ["O", "8f", 0.2308, 0.2938, 0.7106], ["O", "8f", 0.2355, 0.0213, 0.5398], ["O", "8f", 0.2417, 0.3483, 0.8671]]}}, "values": {"formation_energy_eV_per_atom": -2.611, "energy_above_hull_meV_per_atom": 0, "band_gap_eV": 3.73, "gap_is_direct": false, "least_direct_gap_eV": 3.76, "density_g_per_cm3": 5.0, "volume_Å3_per_atom": 14.13, "magnetic_order_without_4f_moments": "none", "dimensions_of_bonding": 3, "is_polar": false, "nearest_neighbours_Å": {"Mo–O": 1.73, "Li–O": 2.03, "Nd–O": 2.37, "Rb–O": 2.79}, "neighbours": {"Rb": "10 O (4 at 2.79 to 2.80 and 6 at 3.15 to 3.18 Å)", "Li": "6 O (2 at 2.03, 2 at 2.05 and 2 at 2.65 Å)", "Nd": "8 O at 2.37 to 2.58 Å [NdO₈ triangular dodecahedron]", "Mo1 and Mo2": "4 O at 1.73 to 1.84 Å [MoO₄ tetrahedron, angles 104 to 119°]", "O1": "1 Mo at 1.73 Å, 1 Li at 2.03 Å and 1 Rb at 3.15 Å", "O2": "1 Mo at 1.74 Å, 1 Li at 2.65 Å and 1 Rb at 2.79 Å", "O3, O4 and O7": "1 Mo at 1.82 to 1.84 Å and 2 Nd at 2.44 to 2.58 Å", "O5 and O8": "1 Mo at 1.76 to 1.78 Å, 1 Nd at 2.37 to 2.45 Å and 1 Rb at 3.15 to 3.18 Å", "O6": "1 Mo at 1.74 Å, 1 Li at 2.05 Å and 1 Rb at 2.80 Å"}, "shortest_distances_of_other_pairs_Å": {"Li–Mo": 3.3, "Rb–Li": 3.65, "Nd–Mo": 3.69, "Mo–Mo": 3.73, "Nd–Nd": 3.96}, "lowest_mixture_of_other_formulas": [{"formula": "RbNdMo2O8", "space_group": "Pbcn", "share_of_atoms": 0.5, "formation_energy_eV_per_atom": -2.618, "structure_is_from": "the Materials Project"}, {"formula": "Nd2Mo3O12", "space_group": "C2/c", "share_of_atoms": 0.354, "formation_energy_eV_per_atom": -2.709, "structure_is_from": "the Materials Project"}, {"formula": "Li2MoO4", "space_group": "R-3", "share_of_atoms": 0.146, "formation_energy_eV_per_atom": -2.323, "structure_is_from": "the Materials Project"}], "energy_above_that_mixture_meV_per_atom": -4}, "measured": ["Measured: volume 14.05 Å³/atom (diffraction)."], "notes_on_the_results": {"notes": ["DFT reaches this structure both by itself and after a learned potential has taken the relaxation's first steps. No distortion of lower symmetry was looked for, except any that an order of spins or orbitals brings, so the crystal may be unstable against one.", "Through its 6 O, Li shares corners with 6 Mo. Through its 8 O, Nd shares edges with 3 Nd, and corners with 8 Mo. Through its 4 O, Mo1 shares corners with 2 Li and 3 Nd. Through its 4 O, Mo2 shares corners with 1 Li and 5 Nd. That count leaves out Rb.", "The formation energy is relative to bcc Rb, bcc Li, double hcp Nd, bcc Mo and O₂ molecules.", "The relaxed crystal is itself among the listed phases, one from the Materials Project, and the Materials Project or the COD lists a sample in its space group.", "No moments survive from a start with parallel spins.", "The band gap is indirect, from the zone-boundary point k = (0, 1, 0) to Γ. The least direct gap lies at Γ. Here k is in the reciprocal axes of the conventional cell."]}, "run_times": {"relaxation_and_ground_state": ["The learned potential PET-OMat, first guess at the structure, which DFT may not use (48 atoms): 10 s on 4 vCPUs (Intel Xeon).", "Our DFT code, r²SCAN single point, 3 runs (48 atoms): from 82 s (20 k-points, spin-polarised) to 2.0 min (75 k-points) on 4 vCPUs (Intel Xeon), summing to 4.9 min.", "Our DFT code, r²SCAN relaxation (48 atoms, 20 k-points, 8 steps): 28 s on 16 vCPUs (AMD EPYC).", "Our DFT code, r²SCAN relaxation (48 atoms, 12 k-points, 6 steps): 57 s on 4 vCPUs (Intel Xeon Platinum 8375C).", "Our DFT code, r²SCAN single point with band energies (48 atoms, 20 k-points, bands at 50 k-points): 37 s on 16 vCPUs (AMD EPYC).", "Our DFT code, r²SCAN single point with band energies (48 atoms, 20 k-points, bands at 18 k-points): 36 s on 4 vCPUs (Intel Xeon 6975P-C).", "Together these used 44 vCPU-minutes."]}}